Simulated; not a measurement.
{"formula": "YCu5", "space_group": "P6/mmm", "property": "electric field gradients and quadrupole couplings", "method": {"name": "r²SCAN", "program": "dft", "known_error": "In our tests on 74 crystals, 83 quadrupole couplings of various elements lay typically 10% from the measured ones, and within 25% four times in five, though small ones can be far off."}, "notes": ["The gradients are for atoms at rest. Vzz is the tensor's principal value of largest size. A coupling is the size of eQVzz/h, for the isotope's tabulated quadrupole moment Q (Stone, IAEA, INDC(NDS)-0833, 2021). A site's number counts its element's sites in the structure's order."], "caution": "Some of these results are doubtful; see the notes after them.", "structure": {"cell": {"a": 4.999, "c": 4.032}, "sites": [["Y", "1a", 0, 0, 0], ["Cu", "2c", "1/3", "2/3", 0], ["Cu", "3g", 0.5, 0, 0.5]], "relaxed_in": "r²SCAN", "starting_structure": "a measured one from the Crystallography Open Database"}, "values": {"sites": {"Y": {"Vzz_1e21_V_per_m2": 6.81, "asymmetry": 0.0}, "Cu1": {"Vzz_1e21_V_per_m2": -3.24, "asymmetry": 0.0, "Vzz_axis": "along c", "isotope": "63Cu", "quadrupole_coupling_size_MHz": 17.2, "highest_NQR_line_MHz": 8.62}, "Cu2": {"Vzz_1e21_V_per_m2": 4.93, "asymmetry": 0.49, "Vzz_axis": "at right angles to c", "isotope": "63Cu", "quadrupole_coupling_size_MHz": 26.2, "highest_NQR_line_MHz": 13.6}}}, "ground_state": {"method": "r²SCAN", "program": "dft", "energy_above_hull_meV_per_atom": 0, "magnetic_order": "none"}, "notes_on_the_results": {"notes": ["By Löwdin's projections, Cu1's d orbitals hold 9.74 electrons, and dxy + dx²−y² − (dxz + dyz)/2 − dz² is +0.01, with z along the axis of Vzz; Cu2's d orbitals hold 9.77 electrons, and dxy + dx²−y² − (dxz + dyz)/2 − dz² is 0.00, with z along the axis of Vzz. These counts move charge from anions to cations, so they compare only between sites with like neighbours, and to about 0.03 electron. A positive imbalance makes Vzz more positive, but uneven p orbitals, which aren't counted, often outweigh it.", "At Y, a coarser mesh of k-points may change the gradient by up to a quarter, or by 0.04 × 10²¹ V/m² where it is small.", "The remaining notes are on the crystal's structure and ground state.", "Learned potentials relaxed some other structures of this formula and put them higher, and DFT didn't calculate them, so one may still be lower."]}, "run_times": {"this_property": ["r²SCAN single point with electric field gradients (6 atoms, 5,780 k-points): 6 s on 16 vCPUs (AMD EPYC).", "r²SCAN single point with electric field gradients (6 atoms, 2,704 k-points): 23 s on 4 vCPUs (Intel Xeon).", "r²SCAN single point (6 atoms, 1,200 k-points): 16 s on 4 vCPUs (Intel Xeon).", "Together these used 4.2 vCPU-minutes."]}}